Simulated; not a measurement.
{"formula": "TlLa2ScO6", "space_group": "P2_1/c", "property": "effective masses", "method": {"name": "r²SCAN without spin–orbit coupling or phonons, as the bare bands' conductivity masses, averaged over each edge's carriers at 300 K", "program": "The DFT code and BoltzTraP2 26.3.1", "known_error": "In our tests against HSE06 with spin–orbit coupling, r²SCAN's mean masses were 8% off for the electrons of 12 semiconductors and 13% off for the holes of nine, which were mostly too light."}, "notes": ["A carrier's mass is the harmonic mean over directions.", "The distance to the next band is the least at one k-point, among the states within 0.1 eV of the edge.", "Coordinates of k are in the reciprocal axes of the conventional cell.", "The remaining notes are on the crystal's structure and ground state.", "The gap in r²SCAN is typically 20 to 30% too narrow, by our tests."], "structure": {"cell": {"a": 5.742, "b": 5.98, "c": 10.079, "beta": 124.62}, "sites": [["Tl", "2a", 0, 0, 0], ["La", "4e", 0.2327, 0.0548, 0.7482], ["Sc", "2d", 0.5, 0, 0.5], ["O", "4e", 0.1467, 0.1876, 0.4423], ["O", "4e", 0.2483, 0.7077, 0.4342], ["O", "4e", 0.3783, 0.0493, 0.261]], "relaxed_in": "r²SCAN", "starting_structure": "a calculated one from the Alexandria database"}, "values": {"electron_mass_mₑ": 0.99, "electron_masses_by_direction_mₑ": {"along b": 0.85, "at 7° from c": 0.95, "at 7° from the normal to the bc plane": 1.3}, "electron_density_of_states_mass_mₑ": 1.0, "effective_density_of_conduction_states_at_300_K_per_cm3": 2.7e+19, "conduction_bottom_at": "Γ", "distance_to_the_next_conduction_band_eV": 0.06, "hole_mass_mₑ": 1.3, "hole_masses_by_direction_mₑ": {"along b": 1.1, "at 3° from a": 1.2, "at 3° from the normal to the ab plane": 1.9}, "hole_density_of_states_mass_mₑ": 1.3, "effective_density_of_valence_states_at_300_K_per_cm3": 3.6e+19, "valence_top_at": "zone-boundary point k = (0.5, 0, 0)", "distance_to_the_next_valence_band_eV": 0.0}, "ground_state": {"method": "r²SCAN", "program": "dft", "energy_above_hull_meV_per_atom": 26, "magnetic_order": "none"}, "run_times": {"this_property": ["r²SCAN single point with band energies, 5 runs (20 atoms, 36 k-points): from 13 s (bands at 63 k-points) to 53 s (bands at 320 k-points) on 16 vCPUs (Intel Xeon), summing to 2.9 min.", "BoltzTraP2, band interpolation and Boltzmann transport (20 atoms, 6 bands, 570 irreducible k-points): 8 s on 4 vCPUs (AMD EPYC).", "Together these used 46 vCPU-minutes."]}}